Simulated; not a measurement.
{"formula": "LaHPo", "space_group": "P-6m2", "property": "self-trapping of a carrier as a small polaron", "of": {"carrier": "electron"}, "method": {"name": "r²SCAN supercell at one k-point, searched from several distortions in PBEsol, with the carrier's self-interaction avoided by taking its energy from an orbital of the distorted, neutral cell and its forces from a run with a twentieth of it", "program": "VASP 6.6.1, with our DFT code for the permittivities", "known_error": "In 34 cases in oxides and halides, of which only three were free holes, it agreed with measurement on whether a carrier traps itself."}, "notes": ["The values leave out spin–orbit coupling.", "The remaining notes are on the crystal's structure and ground state.", "Nearly all the compounds of Po from which the hull is built are copies of like elements' compounds, so a missing competing phase is likelier than usual.", "Without spin–orbit coupling, the gap in r²SCAN of a compound of Pb, Bi or Po can be far wider than the real one, as it is in PbTe and Bi₂Te₃.", "With spin–orbit coupling a gap in r²SCAN is usually too narrow, so it needn't be nearer the real one than the gap without."], "caution": "Some of these results are doubtful; see the notes after them.", "structure": {"cell": {"a": 4.294, "c": 4.568}, "sites": [["La", "1a", 0, 0, 0], ["H", "1c", "1/3", "2/3", 0], ["Po", "1f", "2/3", "1/3", 0.5]], "relaxed_in": "r²SCAN", "starting_structure": "a guess, made by putting other elements into another crystal's structure, with its cell estimated from like compounds, by learned potentials and a fit to DFT's volumes"}, "values": {"trapping_energy_eV": 0.0}, "ground_state": {"method": "r²SCAN", "program": "our DFT code", "energy_above_hull_meV_per_atom": 0, "magnetic_order": "none"}, "notes_on_the_results": {"notes": ["The supercell has 48 atoms, and its images lie 11.4 Å apart. In that cell, at one mean-value k-point, away from Γ, VASP relaxed two starting distortions with PBEsol, in which none bound the electron, and then the likeliest of them with r²SCAN. In r²SCAN, at that k-point, the undistorted cell's lowest empty orbital is 86% on La and 11% on Po, counting only what lies within spheres about the atoms, which would miss much of it if it is s-like.", "No self-trapped electron was found. From the likeliest starting structure it spread too far to count as localised in both functionals, even when the forces that it exerts on the atoms were artificially increased. So the trapping energy is given as 0. A large polaron, wider than the cell, isn't ruled out.", "A starting distortion around a single atom was calculated for La, and for no other element. Much of the conduction-band bottom lies on La, whose 4f levels r²SCAN puts too low, so the result is less certain than usual."]}, "run_times": {"this_property": ["Our DFT code, r²SCAN single point (3 atoms, 135 k-points): 2 s on 4 vCPUs (Intel Xeon).", "Our DFT code, r²SCAN DFPT Γ-point phonons, permittivity and Born charges with their ground state (3 atoms, 294 k-points, 384-point k-mesh for the field's response in a reduced basis, 1,440-point k-mesh for the sum of the electric susceptibility): 73 s on 4 vCPUs (AMD EPYC).", "pydefect, finite-size charge corrections: 3 s on 4 vCPUs (AMD EPYC)."]}}